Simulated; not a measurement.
{"formula": "AcZnPa2N5", "space_group": "I4/mcm", "property": "Bader charges", "method": {"name": "r²SCAN, with Bader's analysis of the density", "program": "our DFT code", "known_error": "In our tests on over 100 crystals, our DFT code's and VASP's mean charges of an element differed by 0.01 e in the median, and by about 0.3 e at most, in perchlorates, where our DFT code's match a calculation with all the electrons."}, "notes": ["A Bader charge is not an oxidation state: in a salt it's usually smaller, and in an alloy it also counts how the atoms share the space.", "Our own script averages the atoms' charges, and gives any maximum of the density on a bond between two like atoms of a non-metal or metalloid to those atoms.", "The values leave out spin–orbit coupling.", "The remaining notes are on the crystal's structure and ground state.", "Few compounds of Pa have been made, so a missing competing phase is likelier than usual."], "structure": {"cell": {"a": 6.65, "c": 11.49}, "sites": [["Zn", "4b", 0, 0.5, 0.25], ["Ac", "4a", 0, 0, 0.25], ["Pa", "8h", 0.1772, 0.6772, 0], ["N", "4c", 0, 0, 0], ["N", "16l", 0.154, 0.654, 0.3715]], "relaxed_in": "r²SCAN", "starting_structure": "a calculated one from the Alexandria database"}, "values": {"mean_charges_e": {"Zn": 1.0, "Ac": 2.09, "Pa": 2.5, "N": -1.62}, "mean_basin_volumes_Å3": {"Zn": 10.4, "Ac": 20.9, "Pa": 15.8, "N": 12.8}}, "ground_state": {"method": "r²SCAN", "program": "our DFT code", "energy_above_hull_meV_per_atom": 0, "magnetic_order": "none"}, "notes_on_the_results": {"notes": ["The remaining notes are on the crystal's structure and ground state.", "At its size, the gap in r²SCAN is typically 20 to 40% too narrow, by our tests, and can be under half the real one."]}, "run_times": {"this_property": ["Our DFT code, r²SCAN single point with Bader charges (18 atoms, 144 k-points): 67 s on 4 vCPUs (Intel Xeon)."]}}